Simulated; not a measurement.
{"formula": "PrMn4Al8", "space_group": "I4/mmm", "property": "magnetic ordering temperature, exchange couplings and magnons", "method": {"name": "r²SCAN linear response, with a classical Monte Carlo", "program": "Our DFT code and UppASD 6.0.2"}, "notes": ["The spins are turned slightly, with all the electrons free to relax, and the energy is mapped on E = −Σ J e·e over pairs of unit vectors, so a positive J favours parallel spins.", "The Curie–Weiss temperature is much rougher than an ordering temperature, and can have the wrong sign where couplings compete.", "A coupling's neighbours are the number of such pairs that an atom of its first site has, on average.", "The remaining notes are on the crystal's structure and ground state.", "Pr is calculated as trivalent, with its 4f electrons held in the core, so their moment and levels are left out. Its PAW file is pslibrary's, regenerated with an added f projector that was set by agreement with VASP.", "A non-collinear magnetic order, of which none was calculated, may be lower.", "r²SCAN can give a metal moments that are too large, or that the real one lacks, and can choose the wrong order."], "caution": "Some of these results are doubtful; see the notes after them.", "structure": {"cell": {"a": 8.999, "c": 5.128}, "sites": [["Pr", "2a", 0, 0, 0], ["Mn", "8f", 0.25, 0.25, 0.25], ["Al", "8i", 0.345, 0, 0], ["Al", "8j", 0.2753, 0.5, 0]], "relaxed_in": "r²SCAN", "starting_structure": "a calculated one from the Materials Project"}, "values": {"neel_temperature_without_4f_moments_K": 542, "mean_field_temperature_without_4f_moments_K": 805, "curie_weiss_temperature_without_4f_moments_K": -657, "model_keeps_the_order": true, "magnon_bandwidth_meV": 253, "fastest_magnon_speed_km_per_s": 82, "mean_spins_with_what_they_induce_μB": {"Mn": 2.72}, "chief_couplings": [{"pair": "Mn–Mn", "distance_Å": 2.56, "neighbours": 2, "spins": "opposed", "J_meV": -26.3}, {"pair": "Mn–Mn", "distance_Å": 4.5, "neighbours": 4, "spins": "opposed", "J_meV": -20.0}, {"pair": "Mn–Mn", "distance_Å": 5.13, "neighbours": 2, "spins": "parallel", "J_meV": -40.5}, {"pair": "Mn–Mn", "distance_Å": 5.18, "neighbours": 4, "spins": "parallel", "J_meV": 21.2}, {"pair": "Mn–Mn", "distance_Å": 5.18, "neighbours": 4, "spins": "parallel", "J_meV": -4.1}, {"pair": "Mn–Mn", "distance_Å": 6.36, "neighbours": 2, "spins": "parallel", "J_meV": 10.5}, {"pair": "Mn–Mn", "distance_Å": 6.36, "neighbours": 2, "spins": "parallel", "J_meV": -2.4}, {"pair": "Mn–Mn", "distance_Å": 6.82, "neighbours": 8, "spins": "opposed", "J_meV": -4.2}, {"pair": "Mn–Mn", "distance_Å": 6.86, "neighbours": 2, "spins": "opposed", "J_meV": 7.2}, {"pair": "Mn–Mn", "distance_Å": 6.86, "neighbours": 4, "spins": "opposed", "J_meV": -4.8}, {"pair": "Mn–Mn", "distance_Å": 6.86, "neighbours": 2, "spins": "opposed", "J_meV": -0.5}]}, "ground_state": {"method": "r²SCAN", "program": "our DFT code", "energy_above_hull_meV_per_atom": 14, "magnetic_order_without_4f_moments": "antiferromagnetic"}, "notes_on_the_results": {"notes": ["With all its spins parallel, the crystal lies 4.7 meV per spin above this order in r²SCAN, which is far less than in the model. So its spins don't follow the model, and none of these values can be relied on.", "In this calculation it is a metal. The 4f spins of Pr are left out, since those electrons are held in the core. So these results are for the other spins alone. In the real crystal the 4f spins couple to those, which can change the order, its temperature and its magnons, most where the other spins' own couplings are weak.", "All of one atom's couplings add up to: Mn +208 meV. In such a sum each counts as positive where it favours this order. The model fades them out between 12 and 24 Å, and each sum is of the faded ones, though the chief couplings are given whole. In the model, parallel spins lie 189 meV per spin above this order, with the structure held.", "In the model this order is stable against every small turn, so no spiral, canting or other order lies lower.", "Couplings that oppose this order cancel 49% of those that favour it. The Monte Carlo's figure is sensitive to errors in that share.", "The magnons are from linear spin-wave theory without anisotropy. The long waves' speed in the slowest direction couldn't be settled. The higher magnons would be broadened by the electrons' spin flips.", "The response is on a k-mesh of 250 points, with a smearing of 0.1 eV.", "A metal's distant couplings converge slowly. In our test on 142 metals of up to 16 atoms, by the force theorem, a k-mesh 1.5 times as fine, with the couplings faded out by 36 Å, changed the mean-field temperature by a median 1%. It changed those stiffnesses and magnon speeds that we would give as values by a median 3%, and one in ten by over 14%, and it reversed the order's stability against small turns in 9 of the metals.", "The remaining notes are on the crystal's structure and ground state.", "Against the structure on which the magnetic orders were first compared, the lowest one's relaxation strains the crystal by up to 2.0% and shifts atoms by up to 0.04 Å."]}, "run_times": {"this_property": ["Our DFT code, r²SCAN single point (26 atoms, 54 k-points, spin-polarised, light settings): 22 s on 4 vCPUs (AMD EPYC).", "Our DFT code, r²SCAN single point with exchange couplings (26 atoms, 250 k-points, spin-polarised): 27 min on 16 vCPUs (Intel Xeon).", "UppASD, classical Heisenberg Monte Carlo temperature scan with the model's ground state and spin waves (8 spins and 4,456 couplings per cell, supercells of some thousands of spins): 5.8 min on 4 vCPUs (AMD EPYC).", "Together these used 7.6 vCPU-hours."]}}